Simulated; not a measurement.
{"formula": "TaRhP", "space_group": "P-62m", "property": "Bader charges", "method": {"name": "r²SCAN, with Bader's analysis of the density", "program": "our DFT code", "known_error": "In our tests on over 100 crystals, our DFT code's and VASP's mean charges of an element differed by 0.01 e in the median, and by about 0.3 e at most, in perchlorates, where our DFT code's match a calculation with all the electrons."}, "notes": ["Sites are numbered by element in the order of the structure's list, and are given only where an element's atoms differ by 0.05 e or more.", "A Bader charge is not an oxidation state: in a salt it's usually smaller, and in an alloy it also counts how the atoms share the space.", "Our own script averages the atoms' charges, and gives any maximum of the density on a bond between two like atoms of a non-metal or metalloid to those atoms.", "Electrons between the atoms, as in an electride, count as an atom's unless the density has a maximum there.", "The values leave out spin–orbit coupling."], "caution": "The crystal's structure or ground state is in some doubt; see the notes after the results.", "structure": {"cell": {"a": 6.239, "c": 3.791}, "sites": [["Ta", "3f", 0.4018, 0, 0], ["Rh", "3g", 0.7307, 0, 0.5], ["P", "1a", 0, 0, 0], ["P", "2d", "1/3", "2/3", 0.5]], "relaxed_in": "r²SCAN", "starting_structure": "a calculated one from the Open Quantum Materials Database"}, "values": {"mean_charges_e": {"Ta": 1.46, "Rh": -0.57, "P": -0.89}, "charges_of_unlike_sites_e": {"P1": -0.77, "P2": -0.95}, "mean_basin_volumes_Å3": {"Ta": 13.1, "Rh": 15.2, "P": 14.3}}, "ground_state": {"method": "r²SCAN", "program": "our DFT code", "energy_above_hull_meV_per_atom": 46, "magnetic_order": "none"}, "notes_on_the_results": {"notes": ["The remaining notes are on the crystal's structure and ground state.", "Another structure of this formula, one from the Materials Project in space group Pnma, lies 14 meV per atom below the crystal."]}, "run_times": {"this_property": ["Our DFT code, r²SCAN single point with Bader charges (9 atoms, 832 k-points): 43 s on 4 vCPUs (Intel Xeon)."]}}